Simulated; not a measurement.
{"material": "amorphous Si₅₄Y₃₇Ti₉ oxynitride with 17% N", "family": "silicate, aluminate and oxynitride glasses", "design": {"Al": 0, "Mg": 0, "Sr": 0, "La": 0, "Y": 37, "Sc": 0, "Ta": 0, "Ti": 9, "nitrogen": 17}, "nominal_atomic_percent": {"Si": 20.2, "Y": 13.84, "Ti": 3.37, "O": 51.95, "N": 10.64}, "method": "A learned potential (a NEP fitted to r²SCAN) cooled 16 melts of about 400 atoms from 3829 K at 7 K/ps in LAMMPS. Anions were kept from pairing in the melts, and any percentage of N in the name is of the anions. The densities and neighbours are the potential's, at 300 K, over the 16 that stayed amorphous. The mean coordination counts the anions around a cation, which lie within 2.1 Å of Si, 2.55 Å of Ti and 3 Å of Y, or 0.1 Å more for nitrogen. The neighbours are counted in the same way. The rest are means over small cells, which the potential quenched faster. r²SCAN in the DFT code relaxed the atoms without spin, in a cell whose volume the potential had set, and HSE06 was run on the result. A gap lies between a cell's highest filled and lowest empty levels at Γ, so tail and defect states count. The formation energy is from the elements' crystals and O₂ and N₂ molecules, with no correction. The quench is many orders of magnitude faster than any real melt's, and the glass has no hydrogen or pores, so a deposited film may be denser or lighter. This composition may crystallise, unmix or lose nitrogen when it is really melted.", "check_against_measurements": {"summary": "This method's density was compared with 56 measurements on bulk silicate, aluminate and oxynitride glasses, of which 23 were new after the potential's last refit. It was 4% low on average and 11% low at worst, in the only glass with Ta, and a change between two glasses was off by 3.7% (root mean square). Only one glass had Ti, and every one with nitrogen also had Mg, Sr, Sc, Y or La. The number density is the same quantity over the known mean mass, so it has the same errors. No deposited film was compared, and nor was any gap, formation energy or coordination number.", "properties": {"density": {"bar": "met", "least_change_taken_as_resolved": "8%"}, "number density": {"bar": "met", "least_change_taken_as_resolved": "8%"}}}, "density_g_per_cm3": {"mean": 3.706, "standard_error": 0.008}, "atoms_per_nm3": {"mean": 75.915, "standard_error": 0.159}, "mean_coordination": {"mean": 5.079, "standard_error": 0.009}, "formation_energy_ev_per_atom": {"mean": -2.924, "standard_error": 0.009}, "r2scan_gap_ev": {"mean": 2.632, "standard_error": 0.177}, "hse06_gap_ev": {"mean": 3.764, "standard_error": 0.185}, "each_glass_density_g_per_cm3": [3.721, 3.744, 3.674, 3.677, 3.717, 3.714, 3.711, 3.695, 3.644, 3.732, 3.696, 3.732, 3.762, 3.67, 3.729, 3.672], "neighbours": {"Si": {"O": {"number": 2.942, "distance_angstrom": 1.645}, "N": {"number": 1.066, "distance_angstrom": 1.713}}, "Ti": {"O": {"number": 3.852, "distance_angstrom": 1.96}, "N": {"number": 1.13, "distance_angstrom": 1.997}}, "Y": {"O": {"number": 5.851, "distance_angstrom": 2.376}, "N": {"number": 0.814, "distance_angstrom": 2.512}}}, "small_cells": {"asked": 6, "relaxed": 6, "with_hse06": 6, "whose_relaxation_ended_early": 0, "with_crystalline_order": 0}, "run_times": ["a learned potential's quench at 7 K/ps in LAMMPS, 4 melts to a run, 4 runs (398 to 401 atoms): 4,079 to 4,093 s each on 4 vCPUs (AMD EPYC).", "a learned potential's quench of 6 small cells in LAMMPS (80 atoms): 233 s on 4 vCPUs (AMD EPYC).", "r²SCAN relaxation, 6 runs (80 to 83 atoms): 23 to 66 s each on 16 vCPUs (AMD EPYC, Intel Xeon).", "r²SCAN single point, 6 runs (80 to 83 atoms): 5 to 14 s each on 16 vCPUs (AMD EPYC, Intel Xeon).", "HSE06 single point, 6 runs (80 to 83 atoms): 12 to 26 s each on 16 vCPUs (AMD EPYC, Intel Xeon)."]}